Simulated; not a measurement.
{"formula": "MnIn4SnSe8", "space_group": "R3m", "property": "Mössbauer parameters", "of": {"nucleus": "119Sn"}, "method": {"name": "r²SCAN+rVV10", "program": "dft", "known_error": "In our tests its isomer shifts missed 27 measured ones by 0.12 mm/s on average, and its splittings were typically a quarter off, and too large for tin(II)."}, "notes": ["The parameters are for atoms at rest. Velocities are for the γ ray of 23.87 keV. The splitting has the sign of eQVzz, for the excited level's tabulated quadrupole moment Q of −132 mb (Stone, IAEA, INDC(NDS)-0833, 2021).", "The hyperfine field rests on the calculated magnetic order, leaves out its orbital and dipolar parts, and isn't given as a value. At Sb in Pd₂MnSb it was 15% too large (Phys. Rev. C 13, OSTI 7362589).", "The isomer shift is against CaSnO₃ or SnO₂, from the density at the nucleus by a straight line that is fitted to the measured shifts of 27 sites. How well it ranks similar crystals hasn't been tested.", "Spin–orbit coupling is left out, which can move the gradients at and beside In and Sn. In our tests it moved some heavy elements' by next to nothing, and Bi's in Bi₂Se₃ by over half.", "The gradients are those of the magnetic state, whose order, uneven filling of the orbitals or slight distortion can give a site a gradient or an asymmetry that the structure's symmetry forbids.", "The remaining notes are on the crystal's structure and ground state.", "Without a U, r²SCAN+rVV10 can turn an insulating sulfide or selenide with moments into a metal, as r²SCAN did GaV₄S₈ in our tests, though most such metals had no gap in HSE06 either.", "r²SCAN+rVV10 can give a metal moments that are too large, or that the real one lacks, and can choose the wrong order."], "caution": "The crystal's structure or ground state is in some doubt; see the notes after the results.", "structure": {"cell": {"a": 7.978, "c": 19.737}, "sites": [["Mn", "3a", 0, 0, 0], ["In", "3a", 0, 0, 0.3621], ["In", "9b", 0.1544, 0.8456, 0.8291], ["Sn", "3a", 0, 0, 0.5289], ["Se", "3a", 0, 0, 0.2291], ["Se", "3a", 0, 0, 0.7479], ["Se", "9b", 0.155, 0.845, 0.0798], ["Se", "9b", 0.1791, 0.8209, 0.5843]], "relaxed_in": "r²SCAN+rVV10", "starting_structure": "a calculated one from the Alexandria database"}, "values": {"sites": {"Sn": {"isomer_shift_mm_per_s": 3.38, "quadrupole_splitting_mm_per_s": 0.11, "Vzz_1e21_V_per_m2": -1.29, "asymmetry": 0, "Vzz_axis": "along c", "contact_hyperfine_field_T": null}}}, "ground_state": {"method": "r²SCAN+rVV10", "program": "dft", "energy_above_hull_meV_per_atom": 38, "magnetic_order": "ferromagnetic"}, "notes_on_the_results": {"notes": ["At Sn the calculation gives a contact hyperfine field of −30.1 T, counted as positive along the crystal's net spin moment.", "By Löwdin's projections, Sn's valence shell holds 1.75 s and 1.77 p electrons, of which the p orbital along the axis of Vzz holds 0.63 electrons, and the two across it 0.57 each on average. These counts move charge from anions to cations, so they compare only between sites with like neighbours, and to about 0.03 electron. In our tests an imbalance of under 0.2 electron followed the gradient poorly. In a few test crystals an s electron was worth about +3.6 mm/s of shift, and a p electron −0.4.", "The remaining notes are on the crystal's structure and ground state.", "The crystal's relaxation moved far from the starting structure."]}, "run_times": {"this_property": ["r²SCAN+rVV10 single point with electric field gradients, 2 runs (14 atoms, spin-polarised): 53 s (320 k-points) and 1.7 min (8×8×8 k-mesh) on 16 vCPUs (AMD EPYC).", "r²SCAN+rVV10 single point (14 atoms, 8×8×8 k-mesh, spin-polarised): 1.8 min on 16 vCPUs (AMD EPYC).", "Together these used 70 vCPU-minutes."]}}